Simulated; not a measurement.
{"material": "amorphous SiO₂/largely crystalline HfO₂ with an oxide layer of 50% La and 50% Lu, at 3.6×10¹⁴ cations/cm²", "family": "thinner and thicker dipole layers between amorphous silica and largely crystalline hafnia", "design": {"dopant": "Lu", "codopant": "La", "share": 50, "cations": 4}, "added_cations_1e14_per_cm2": {"La": 1.81, "Lu": 1.81}, "method": "Learned potentials made this structure. NEP89 quenched the two films, and PET-MAD relaxed them, and then, with every mass set to 25 u, melted the middle of the stack at 5000 K, held it at 3200 K for 4.5 ps, cooled it to 1400 K in 9 ps and then to 100 K, and relaxed it. r²SCAN at 500 eV (PAW, Γ point, dipole correction) then relaxed it for up to 12 steps, towards 0.12 eV/Å. Atoms tagged 0 stayed where the potentials put them, and those tagged 2 moved as one body. The undoped stacks' and crystalline oxides' values were calculated beforehand in the DFT code, with the same PAW files. A threshold shift is the vacuum step of a blank, which is the same stack with a layer of HfO₂, less this stack's. The blank's layer has as many cations as this one. What HSE06 adds to the blank is taken from a blank with eight. No cell was tested for whether bonds still join the silica to the hafnia.", "check_against_measurements": "At this dose the method failed its check. With La, Al and Y, mean shifts from the blank were 0.165 V off, where predicting no shift gives 0.166, though the three came out in the measured order. From the stack with no layer, which wasn't the check's zero, they were 0.05 V off. The measured values were interpolated or scaled from other doses, and the other elements and quantities are unchecked at this one. Measured with La alone, in other stacks: −55 mV for each 10¹⁴/cm² (Suarez-Segovia et al., IEEE Electron Device Letters), and −0.35 V from a cap of unknown dose (Sato et al., VLSI Symposium 2008). No measured shift was compared for Lu.", "limits": "There is no silicon channel, gate metal or fixed charge, and the layer was put at the interface by hand. The potentials have no explicit long-range electrostatics. PET-MAD's energies favour large dipoles more than r²SCAN's do, so it probably exaggerates differences between layers. The slab's free faces can set its gap. The melt's height is fixed by an assumed volume for each oxide, which the added thickness mostly repeats.", "note": "This is one small glass. Its step scatters from glass to glass by 0.6 to 1.2 V, depending on the layer, so only the mean of many is a prediction. A state's shares are as the DFT code divides it among the atoms, and another division would give other shares.", "zero_of_the_shifts": "The blank only adds HfO₂ to HfO₂, which should shift nothing, yet its vacuum step lies 0.21 ± 0.05 V from that of the stack with no layer, for an unknown cause. So the zero of these shifts is unsure by about that much, and those from the blank were mostly more negative than the measured ones.", "threshold_shift_of_all_cells_V": {"mean": -0.319, "standard_error": 0.07, "cells": 128, "mean_from_the_stack_with_no_layer": -0.106}, "r2SCAN": {"vacuum_step_hafnia_less_silica_eV": -1.07, "slab_gap_eV": 4.47, "highest_filled_state_shares": {"Si": 0.01, "O": 0.94, "Hf": 0.03, "Lu": 0.01, "La": 0.0}, "lowest_empty_state_shares": {"Si": 0.0, "O": 0.39, "Hf": 0.6, "Lu": 0.0, "La": 0.0}, "threshold_shift_V": 0.468, "largest_force_left_eV_per_angstrom": 0.158, "dopants": {"La": {"effective_coordination_number": 4.72, "oxygen_bond_angstrom": 2.369, "share_of_its_oxygens_on_Si": 0.4, "share_of_its_oxygens_on_Hf": 0.7}, "Lu": {"effective_coordination_number": 4.42, "oxygen_bond_angstrom": 2.168, "share_of_its_oxygens_on_Si": 0.2, "share_of_its_oxygens_on_Hf": 0.8}}, "Si_O_Si_bridges": 42, "oxygens_on_one_Si": 12, "O_O_bonds": 0}, "structure_from_the_learned_potentials": {"cell_angstrom": [10.5, 10.5, 28.0], "elements": "Si Si O O O O O Si O O Si O O O Si O O O Si O O Si Si O O O O Si O O O O Si O Si O Si O Si O O O O O Si O Si Si Si O O Si Si O O O O O O Si O O O O O Si O Si Si O Si O O O O Hf O Hf Hf Hf O O O O O O Hf Hf Hf O O O Hf Hf Hf O O O O O Hf O O O O Hf Hf O O Hf O Hf O O O Hf Hf O O O Hf Hf O O Hf O Hf Hf O Hf O Hf O O O O O O O O O O O O O O Lu La O Lu O O O La", "tags": "0001110101000000110010010001101100011110110111111000000001011011000101102221221221121121121221121121222211112222121212121211112221221111111122221111111111", "positions_angstrom": [[7.484, 8.54, 6.286], [7.099, 0.85, 6.274], [1.597, 6.34, 5.943], [1.943, 6.1, 15.023], [5.282, 5.061, 12.135], [7.477, 9.104, 11.196], [4.735, 9.194, 8.952], [2.981, 8.628, 11.941], [6.748, 2.186, 5.408], [10.084, 2.405, 11.535], [2.865, 2.581, 6.41], [6.34, 3.605, 7.518], [8.898, 7.745, 6.332], [1.711, 3.65, 5.974], [1.023, 4.974, 6.585], [5.766, 0.5, 7.174], [2.735, 5.156, 12.784], [4.751, 6.205, 14.36], [5.43, 6.338, 6.049], [4.28, 2.982, 5.77], [6.07, 2.685, 11.161], [6.027, 9.98, 8.424], [9.657, 0.68, 8.104], [10.106, 4.558, 9.928], [5.428, 6.012, 7.664], [2.886, 7.628, 7.9], [1.308, 4.886, 8.187], [4.148, 5.948, 12.911], [1.309, 6.466, 10.472], [9.919, 5.189, 6.393], [6.383, 0.491, 9.663], [1.432, 8.353, 12.393], [6.574, 5.019, 8.301], [10.076, 2.051, 8.899], [5.82, 3.424, 5.977], [1.707, 2.727, 10.249], [5.547, 1.165, 10.892], [1.006, 2.444, 18.944], [1.407, 5.333, 13.715], [6.456, 7.503, 5.619], [3.96, 1.384, 10.373], [9.761, 7.902, 10.948], [7.07, 8.876, 7.834], [3.973, 7.388, 12.131], [5.459, 4.137, 10.835], [6.512, 4.896, 9.88], [0.506, 7.215, 11.691], [10.009, 0.896, 15.163], [8.997, 9.34, 10.749], [3.097, 2.569, 8.01], [2.08, 8.963, 5.814], [1.762, 10.338, 6.644], [2.645, 7.499, 6.295], [8.332, 1.097, 7.294], [2.472, 10.2, 8.088], [7.482, 9.965, 5.474], [10.321, 6.966, 8.344], [2.688, 8.969, 10.366], [4.007, 6.961, 5.606], [0.5, 5.766, 9.271], [3.333, 9.929, 12.822], [2.395, 1.121, 5.89], [9.41, 10.05, 9.31], [4.053, 3.965, 10.032], [0.201, 0.15, 6.974], [9.241, 6.435, 7.222], [7.943, 5.784, 7.914], [0.036, 2.992, 10.146], [3.154, 8.936, 8.822], [7.381, 8.248, 14.017], [3.202, 2.652, 9.613], [5.884, 4.93, 5.321], [5.424, 4.165, 20.662], [5.427, 7.666, 20.656], [7.952, 0.672, 20.856], [2.827, 9.127, 17.555], [7.949, 7.67, 20.853], [4.168, 0.665, 22.24], [5.82, 0.546, 18.479], [9.418, 4.168, 22.251], [2.698, 7.662, 20.846], [4.415, 1.894, 17.843], [5.671, 9.5, 16.959], [0.177, 0.678, 20.658], [0.703, 3.952, 14.131], [1.43, 5.874, 18.914], [4.169, 4.163, 22.245], [4.444, 0.226, 14.37], [5.592, 7.896, 18.448], [5.458, 2.417, 22.619], [0.131, 1.087, 16.67], [0.174, 4.165, 20.668], [9.418, 7.668, 22.24], [9.74, 3.886, 15.513], [0.144, 4.211, 18.607], [3.018, 2.411, 22.674], [1.265, 9.485, 18.936], [3.828, 1.987, 14.531], [0.21, 9.42, 22.602], [5.779, 0.397, 12.306], [1.586, 9.416, 21.135], [0.176, 7.664, 20.658], [2.702, 0.668, 20.849], [3.019, 9.413, 22.66], [7.723, 0.629, 17.486], [0.019, 7.749, 18.536], [7.589, 9.523, 16.328], [6.426, 0.061, 14.75], [8.268, 5.923, 22.673], [9.421, 0.669, 22.243], [5.429, 0.675, 20.66], [1.582, 2.415, 21.148], [0.24, 6.146, 12.869], [5.457, 9.416, 22.607], [0.931, 4.3, 16.732], [6.834, 5.918, 21.145], [5.184, 3.737, 18.423], [7.949, 4.169, 20.865], [6.254, 4.299, 16.922], [3.019, 5.918, 22.671], [7.763, 5.444, 17.502], [6.836, 9.42, 21.143], [3.176, 10.298, 15.997], [8.419, 5.356, 15.448], [7.567, 9.947, 13.085], [6.602, 2.398, 19.104], [4.167, 7.663, 22.235], [1.582, 5.913, 21.147], [8.271, 9.419, 22.671], [2.389, 5.923, 16.939], [0.208, 5.92, 22.619], [6.834, 2.419, 21.15], [3.861, 7.31, 17.45], [9.273, 9.047, 17.726], [6.854, 9.309, 19.143], [4.201, 9.5, 18.917], [6.406, 5.944, 18.992], [9.018, 10.133, 14.88], [9.367, 6.075, 18.573], [3.494, 4.354, 17.494], [8.27, 2.418, 22.679], [5.458, 5.917, 22.611], [0.21, 2.415, 22.622], [2.698, 4.164, 20.862], [9.454, 10.253, 12.058], [9.077, 2.199, 14.853], [9.799, 0.577, 18.509], [1.083, 0.843, 12.146], [9.022, 3.718, 17.514], [6.727, 6.513, 14.786], [1.331, 7.738, 17.045], [0.864, 0.925, 14.294], [7.021, 7.318, 16.792], [2.515, 2.229, 16.402]]}, "structure_after_r2SCAN": {"cell_angstrom": [10.5, 10.5, 28.0], "elements": "Si Si O O O O O Si O O Si O O O Si O O O Si O O Si Si O O O O Si O O O O Si O Si O Si O Si O O O O O Si O Si Si Si O O Si Si O O O O O O Si O O O O O Si O Si Si O Si O O O O Hf O Hf Hf Hf O O O O O O Hf Hf Hf O O O Hf Hf Hf O O O O O Hf O O O O Hf Hf O O Hf O Hf O O O Hf Hf O O O Hf Hf O O Hf O Hf Hf O Hf O Hf O O O O O O O O O O O O O O Lu La O Lu O O O La", "tags": "0001110101000000110010010001101100011110110111111000000001011011000101102221221221121121121221121121222211112222121212121211112221221111111122221111111111", "positions_angstrom": [[7.484, 8.54, 6.286], [7.099, 0.85, 6.274], [1.597, 6.34, 5.943], [1.551, 5.733, 14.896], [5.135, 4.961, 12.218], [7.352, 8.963, 11.024], [4.735, 9.194, 8.952], [2.871, 8.464, 11.9], [6.748, 2.186, 5.408], [10.048, 2.34, 11.506], [2.865, 2.581, 6.41], [6.34, 3.605, 7.518], [8.898, 7.745, 6.332], [1.711, 3.65, 5.974], [1.023, 4.974, 6.585], [5.766, 0.5, 7.174], [2.414, 4.82, 12.665], [4.204, 6.133, 14.281], [5.43, 6.338, 6.049], [4.28, 2.982, 5.77], [6.066, 2.715, 11.094], [6.027, 9.98, 8.424], [9.657, 0.68, 8.104], [10.098, 4.536, 9.93], [5.428, 6.012, 7.664], [2.886, 7.628, 7.9], [1.308, 4.886, 8.187], [3.764, 5.721, 12.811], [1.27, 6.467, 10.455], [9.919, 5.189, 6.393], [6.431, 0.545, 9.583], [1.295, 8.319, 12.35], [6.574, 5.019, 8.301], [10.076, 2.051, 8.899], [5.82, 3.424, 5.977], [1.692, 2.699, 10.25], [5.555, 1.195, 10.793], [0.276, 2.05, 18.758], [1.033, 5.062, 13.543], [6.456, 7.503, 5.619], [3.971, 1.393, 10.295], [9.669, 7.876, 10.859], [7.07, 8.876, 7.834], [3.642, 7.058, 11.878], [5.408, 4.15, 10.827], [6.446, 4.961, 9.892], [0.379, 7.185, 11.628], [9.57, 0.535, 15.019], [8.877, 9.298, 10.676], [3.097, 2.569, 8.01], [2.08, 8.963, 5.814], [1.762, 10.338, 6.644], [2.645, 7.499, 6.295], [8.332, 1.097, 7.294], [2.472, 10.2, 8.088], [7.482, 9.965, 5.474], [10.321, 6.966, 8.344], [2.656, 8.986, 10.364], [4.007, 6.961, 5.606], [0.48, 5.748, 9.262], [3.407, 9.557, 12.935], [2.395, 1.121, 5.89], [9.389, 10.04, 9.282], [3.998, 3.993, 10.038], [0.201, 0.15, 6.974], [9.241, 6.435, 7.222], [7.943, 5.784, 7.914], [0.034, 2.97, 10.146], [3.154, 8.936, 8.822], [6.889, 8.066, 13.856], [3.18, 2.658, 9.607], [5.884, 4.93, 5.321], [4.671, 3.751, 20.453], [4.674, 7.252, 20.446], [7.199, 0.258, 20.647], [2.082, 8.696, 17.446], [7.196, 7.256, 20.644], [3.415, 0.251, 22.03], [5.199, 0.17, 18.258], [8.664, 3.754, 22.042], [1.945, 7.248, 20.637], [3.793, 1.503, 17.659], [5.028, 9.27, 16.545], [-0.576, 0.264, 20.449], [0.182, 3.746, 13.878], [0.692, 5.457, 18.745], [3.416, 3.749, 22.036], [4.106, -0.233, 14.705], [4.928, 7.463, 18.195], [4.705, 2.003, 22.41], [-0.425, 0.678, 16.556], [-0.58, 3.752, 20.459], [8.665, 7.255, 22.031], [9.181, 3.567, 15.233], [-0.585, 3.807, 18.382], [2.265, 1.997, 22.465], [0.522, 9.058, 18.774], [3.4, 1.513, 14.606], [-0.544, 9.006, 22.393], [5.761, 0.362, 12.121], [0.833, 9.002, 20.926], [-0.577, 7.25, 20.448], [1.949, 0.254, 20.64], [2.266, 8.999, 22.451], [7.124, 0.229, 17.329], [-0.716, 7.299, 18.34], [7.041, 9.155, 16.079], [6.134, -0.113, 14.606], [7.515, 5.51, 22.464], [8.668, 0.255, 22.033], [4.676, 0.262, 20.451], [0.829, 2.002, 20.939], [0.019, 6.068, 12.725], [4.704, 9.002, 22.398], [0.283, 3.939, 16.524], [6.081, 5.504, 20.935], [4.551, 3.359, 18.228], [7.196, 3.755, 20.656], [5.609, 3.846, 16.698], [2.266, 5.504, 22.461], [7.067, 5.057, 17.176], [6.083, 9.006, 20.934], [2.464, 9.901, 15.988], [7.834, 5.019, 15.162], [7.286, 9.794, 12.941], [5.951, 1.998, 18.906], [3.414, 7.249, 22.025], [0.828, 5.499, 20.938], [7.518, 9.005, 22.462], [1.748, 5.52, 16.824], [-0.545, 5.506, 22.41], [6.081, 2.005, 20.941], [3.178, 6.921, 17.296], [8.604, 8.618, 17.503], [6.147, 8.886, 18.892], [3.588, 9.095, 18.636], [5.698, 5.528, 18.732], [8.648, 9.737, 14.744], [8.622, 5.648, 18.355], [2.834, 3.961, 17.404], [7.517, 2.004, 22.469], [4.704, 5.503, 22.402], [-0.543, 2.001, 22.412], [1.945, 3.75, 20.653], [9.254, 10.199, 12.004], [8.642, 1.815, 14.614], [9.142, 0.147, 18.331], [0.954, 0.751, 12.148], [8.365, 3.359, 17.185], [6.26, 6.232, 14.356], [0.615, 7.284, 16.878], [0.487, 0.671, 14.252], [6.356, 6.955, 16.504], [1.891, 1.829, 16.281]]}, "run_times": ["melt and quench of 2 cells with the learned potential PET-MAD, 64 runs (154 atoms): 2,233 to 4,545 s each on 4 vCPUs (AMD EPYC, Intel Xeon).", "r²SCAN relaxation, 128 runs (154 atoms): 103 to 852 s each on 16 vCPUs (AMD EPYC, Intel Xeon).", "HSE06 single point, 4 runs (154 atoms): 422 to 694 s each on 16 vCPUs (AMD EPYC)."]}